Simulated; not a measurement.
{"formula": "InGaF4", "space_group": "C2/m", "property": "elastic stiffness", "method": {"name": "r²SCAN, from the stresses under small strains with the atoms relaxed, at 0 K", "program": "dft", "known_error": "In our tests of r²SCAN on semiconductors and insulators without moments, the bulk modulus was typically 6% from the measured one (167 crystals), and the shear modulus 4%, mostly too high (57)."}, "notes": ["The remaining notes are on the crystal's structure and ground state.", "The gap of a halide in r²SCAN is typically 25 to 35% too narrow, by our tests."], "caution": "Some of these results are doubtful; see the notes after them.", "structure": {"cell": {"a": 7.504, "b": 7.32, "c": 7.323, "beta": 120.02}, "sites": [["In", "4i", 0.2559, 0, 0.4855], ["Ga", "4e", 0.25, 0.25, 0], ["F", "4g", 0, 0.1964, 0], ["F", "4i", 0.2615, 0, 0.9225], ["F", "8j", 0.1016, 0.3097, 0.7172]], "relaxed_in": "r²SCAN", "starting_structure": "a calculated one from the Open Quantum Materials Database"}, "values": {"bulk_modulus_GPa": null, "shear_modulus_GPa": null, "young_modulus_GPa": null, "poisson_ratio": null, "elastically_stable": null, "elastic_constants_GPa": null, "density_g_per_cm3": 4.97}, "ground_state": {"method": "r²SCAN", "program": "dft", "energy_above_hull_meV_per_atom": 11, "magnetic_order": "none"}, "notes_on_the_results": {"notes": ["A strain of about 1% moves atoms by up to 0.43 Å, and that cell ends about 5 meV per atom below the relaxed crystal. So the crystal is unstable, or only a small barrier keeps it from a lower structure, and there are no reliable elastic constants. Atoms of the site F1, counting that element's sites in the structure's order, move furthest, one of them roughly along [102], under the strain ε₂ = +1%, ε₄ = −1.5% (x along a and y in the plane of a and b).", "A linear fit to the stresses all the same gives, in GPa, C₁₁ = 91.1, C₁₂ = −1.2, C₁₃ = 19.4, C₂₂ = 99.4, C₂₃ = 21.8, C₃₃ = 79.3, C₄₄ = 5.9, C₅₅ = 13.6, C₆₆ = −30.4, C₁₅ = −1.9, C₂₅ = −2.0, C₃₅ = −4.6, C₄₆ = −26.7 (atoms relaxed under strains of about 1%, x along a and y in the plane of a and b). By those the crystal would be mechanically unstable, but such a fit can't show that it is. These numbers may be far off, and don't count as results.", "That fit includes the lower structure's stress, so its numbers aren't this crystal's.", "The remaining notes are on the crystal's structure and ground state.", "The crystal lies 11 meV per atom above another structure of this formula, one from OQMD in space group C2/c."]}, "run_times": {"this_property": ["r²SCAN relaxation in a fixed cell for the elastic constants, 8 runs (12 atoms, 128 k-points): from 6 s (4 steps) to 37 s (8 steps) on 16 vCPUs, summing to 2.5 min."]}}